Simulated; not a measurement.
{"formula": "P4ON6", "space_group": "Pnnm", "property": "quasiparticle band gap", "method": {"name": "G₀W₀ from r²SCAN, without phonons or spin–orbit coupling", "program": "dft", "known_error": "In our tests on 11 crystals to which it gave over 7 eV, G₀W₀ from r²SCAN missed the measured band gap by 0.45 eV on average and by up to 0.9, and was too wide in all five oxides and too narrow in three of four fluorides."}, "notes": ["Excitons absorb light below this gap: by some tens of meV in a covalent semiconductor, by up to several tenths of an eV in an oxide, and by 1 to 4 eV where molecular ions or separate groups, such as NO₂⁻ or VO₄³⁻, hold them.", "The DFT code gives the quasiparticle levels, and our own scripts extrapolate them in plane waves and k-points and interpolate them onto a denser mesh of k-points.", "Coordinates of k are in the reciprocal axes of the conventional cell."], "structure": {"cell": {"a": 6.115, "b": 6.859, "c": 6.839}, "sites": [["P", "4e", 0, 0, 0.1859], ["P", "4g", 0.2057, 0.36, 0], ["O", "2c", 0, 0.5, 0], ["N", "4g", 0.1021, 0.137, 0], ["N", "8h", 0.1754, 0.8795, 0.2986]], "relaxed_in": "r²SCAN", "starting_structure": "a calculated one from the Materials Project"}, "values": {"band_gap_eV": 7.11, "gap_type": "indirect", "valence_top_at": "zone-boundary point k = (0, 0, 0.5)", "conduction_bottom_at": "near k = (0.4, 0.33, 0)", "least_direct_gap_eV": 7.46, "least_direct_gap_at": "near k = (0, 0, 0.43)", "numerical_error_eV": 0.09, "quasiparticle_weight_at_valence_top": 0.8, "quasiparticle_weight_at_conduction_bottom": 0.83, "gap_between_the_same_states_in_r²SCAN_eV": 5.12, "gap_between_the_same_states_with_bare_exchange_eV": 14.0}, "ground_state": {"method": "r²SCAN", "program": "dft", "energy_above_hull_meV_per_atom": 0, "band_gap_eV": 5.12, "magnetic_order": "none"}, "notes_on_the_results": {"notes": ["On 64 k-points, with the screening and the empty bands cut off at 100 eV, G₀W₀'s gap is an unconverged 6.82 eV. Extrapolating the mesh, from 27 and 64 points, changes that by −0.02 eV. Extrapolating the basis, by runs with harder PAW files and cutoffs of up to 260 eV on a coarser mesh, and by a remainder that is fitted to higher cutoffs in small cells, changes it by +0.31 eV. An edge lies between the mesh's points, where the correction is interpolated. The numerical error is about ±0.09 eV, mostly from the basis."]}, "run_times": {"this_property": ["G₀W₀@r²SCAN quasiparticle energies with their ground state, 4 runs (22 atoms): from 8 s (2 k-points, 707 bands, 100 eV screening cutoff) to 50 s (12 k-points, 707 bands, 100 eV screening cutoff) on 4 vCPUs (AMD EPYC), summing to 2.0 min.", "G₀W₀@r²SCAN quasiparticle energies with their ground state, 2 runs (22 atoms): 18 s (3×3×3 k-mesh, 707 bands, 100 eV screening cutoff) and 28 s (2 k-points, 2,787 bands, 260 eV screening cutoff) on 16 vCPUs (AMD EPYC).", "G₀W₀@r²SCAN quasiparticle energies with their ground state (22 atoms, 64 k-points, 707 bands, 100 eV screening cutoff): 50 s on 60 vCPUs (Intel Xeon).", "r²SCAN single point with band energies, 2 runs (22 atoms, 36 k-points): 11 s (bands at 10 k-points) and 11 s (bands at 14 k-points) on 4 vCPUs (AMD EPYC).", "Together these used 72 vCPU-minutes."]}}